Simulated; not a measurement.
{"formula": "Hg2Ta2F11", "space_group": "C2/c", "property": "effective masses", "method": {"name": "r²SCAN without spin–orbit coupling or phonons, as the bare bands' conductivity masses, averaged over each edge's carriers at 300 K", "program": "The DFT code and BoltzTraP2 26.3.1", "known_error": "In our tests against HSE06 with spin–orbit coupling, r²SCAN's mean masses were 8% off for the electrons of 12 semiconductors and 13% off for the holes of nine, which were mostly too light."}, "notes": ["A carrier's mass is the harmonic mean over directions.", "The distance to the next band is the least at one k-point, among the states within 0.1 eV of the edge.", "Spin–orbit coupling on its heavy atoms can change the masses markedly.", "Values are capped at 50 mₑ. A heavier mass is only rough, and the interpolation's noise can make it far too light.", "Coordinates of k are in the reciprocal axes of the conventional cell.", "The remaining notes are on the crystal's structure and ground state.", "The gap of a halide in r²SCAN is typically 25 to 35% too narrow, by our tests."], "values": {"electron_mass_mₑ": 0.3, "electron_masses_by_direction_mₑ": {"at 3° from the normal to the bc plane": 0.099, "at 3° from c": "over 50", "along b": "over 50"}, "electron_density_of_states_mass_mₑ": 4.2, "effective_density_of_conduction_states_at_300_K_per_cm3": 2.2e+20, "conduction_bottom_at": "Γ", "distance_to_the_next_conduction_band_eV": 0.93, "hole_mass_mₑ": 0.29, "hole_masses_by_direction_mₑ": {"at 3° from the normal to the bc plane": 0.098, "along b": "over 50", "at 3° from c": "over 50"}, "hole_density_of_states_mass_mₑ": 3.7, "effective_density_of_valence_states_at_300_K_per_cm3": 1.8e+20, "valence_top_at": "near k = (0.02, 0.38, −0.02)", "distance_to_the_next_valence_band_eV": 1.21}, "structure": {"cell": {"a": 22.909, "b": 7.509, "c": 14.529, "beta": 126.08}, "sites": [["Hg", "8f", 0.0681, 0.2331, 0.2889], ["Hg", "8f", 0.2082, 0.2403, 0.3758], ["Ta", "8f", 0.1044, 0.3074, 0.6312], ["Ta", "8f", 0.1519, 0.268, 0.0214], ["F", "8f", 0.0263, 0.2271, 0.4872], ["F", "8f", 0.045, 0.4489, 0.651], ["F", "8f", 0.0629, 0.1498, 0.9256], ["F", "8f", 0.0988, 0.4714, 0.0393], ["F", "8f", 0.1079, 0.1154, 0.7139], ["F", "8f", 0.1307, 0.408, 0.897], ["F", "8f", 0.1615, 0.1737, 0.1504], ["F", "8f", 0.1676, 0.2166, 0.5959], ["F", "8f", 0.1864, 0.4278, 0.754], ["F", "8f", 0.2034, 0.0944, 0.0063], ["F", "8f", 0.2348, 0.4119, 0.12]], "relaxed_in": "r²SCAN", "starting_structure": "a calculated one from the Materials Project"}, "ground_state": {"method": "r²SCAN", "program": "dft", "energy_above_hull_meV_per_atom": 0, "magnetic_order": "none"}, "notes_on_the_results": {"notes": ["The conduction band comes within 0.02 eV of its bottom at the zone-boundary point k = (0.5, 0.5, −0.5) too.", "Electrons, whose edge lies at Γ: 0.099 mₑ at 3° from the normal to the bc plane, 120 at 3° from c and 190 along b, with a harmonic mean of 0.30. Their band comes within 0.02 eV of that edge at the zone-boundary point k = (0.5, 0.5, −0.5), where the gap counts as direct. Their density-of-states mass, with all bands and valleys, is 4.22 mₑ. At the edge's own wavevector, the next band lies 1.12 eV higher. Among the states within 0.1 eV of the edge, that vertical distance falls to about 0.93 eV.", "The valence band comes within 0.02 eV of its top at the zone-boundary point k = (0.5, 0.5, −0.5) too.", "Holes, whose edge lies at a point near k = (0.02, 0.38, −0.02): 0.098 mₑ at 3° from the normal to the bc plane, 77 along b and 81 at 3° from c, with a harmonic mean of 0.29. Their band comes within 0.02 eV of that edge at the zone-boundary point k = (0.5, 0.5, −0.5), where the gap counts as direct. Their density-of-states mass, with all bands and valleys, is 3.71 mₑ. At the edge's own wavevector, the next band lies 1.50 eV lower. Among the states within 0.1 eV of the edge, that vertical distance falls to about 1.21 eV."]}, "run_times": {"this_property": ["r²SCAN single point with band energies, 7 runs (60 atoms, 12 k-points): from 7 s (bands at 2 k-points) to 8.9 min (bands at 320 k-points) on 16 vCPUs, summing to 27 min.", "BoltzTraP2, band interpolation and Boltzmann transport (60 atoms, 2 bands, 673 irreducible k-points): 8 s on 4 vCPUs (AMD EPYC).", "Together these used 7.3 vCPU-hours."]}}